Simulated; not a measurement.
{"formula": "P", "space_group": "Cmce", "property": "a calculation that gave no result", "of": {"calculation": "a search for hops corrected by DFT", "settings": {"ion": "P", "by": "interstitial", "directions": 1}}, "method": {"name": "a search for hops corrected by DFT, for the crystal as relaxed in r²SCAN+rVV10", "program": "UPET 0.3.1, and the DFT code"}, "caution": "The crystal's structure or ground state is in some doubt; see the notes after the results.", "structure": {"cell": {"a": 3.302, "b": 10.695, "c": 4.467}, "sites": [["P", "8f", 0, 0.0991, 0.0851]], "relaxed_in": "r²SCAN+rVV10", "starting_structure": "a measured one from the Crystallography Open Database"}, "ground_state": {"method": "r²SCAN+rVV10", "program": "dft", "energy_above_hull_meV_per_atom": 0, "magnetic_order": "none"}, "notes_on_the_results": {"notes": ["No barrier is given for interstitial P, since one candidate hop was only screened, and not followed to its saddle, and the learned potential errs too much for this defect to be sure that this hop isn't the lowest. The search ran in the learned potential PET-MAD, in a supercell of 48 atoms that repeats every 9.9 Å, with the crystal's lattice held. The interstitial is neutral, since the crystal is a metal. As the potential relaxes it, without DFT, the interstitial can rest in several forms. Form A is at (0.25, 0.19, 0.75), with 2 P at 2.17 Å. Form B, which is 0.22 eV higher, is at (0.00, 0.19, 0.78), with 3 P at 2.10 to 2.44 Å. Form C, which is 0.41 eV higher, is a pair of P atoms 2.09 Å apart that share one P site. In r²SCAN+rVV10, with the potential's correction for the cell's size, form A is the lowest, and form B is 0.11 eV higher. Energies are counted from the interstitial's lowest form, and the potential's values, with the same correction for the cell's size, are in brackets. Those, and the lengths of the hops, come from structures that the potential relaxed and DFT didn't. The interstitial's hop calculated in r²SCAN+rVV10 is one from form A to form B, of 0.82 Å, with its saddle at 0.12 eV (0.24). The potential's own energies, on structures that it relaxed and DFT didn't, give 0.24 eV. Taken as they stand, DFT's give a path along a at 0.12 eV, which includes +0.04 eV for the cell's size, from structures that the potential relaxed and DFT didn't. That figure fails a check, so it may be far off, and doesn't count as a value. In the supercell the potential has 0.20 eV for the saddle that limits its own easiest path, and on the same structures, with no atom moved, a second potential, PET-OMat, has 0.14 eV.", "The remaining notes are on the crystal's structure and ground state.", "The ground state's bands, in r²SCAN+rVV10, touch or overlap only slightly, and that functional can close a real gap."]}, "run_times": {"this_calculation": ["The learned potential PET-MAD, relaxations and nudged elastic bands for an interstitial's hops (49 atoms, at least 13 paths, minima and saddles relaxed again with 289 atoms): 27 min on 16 vCPUs (AMD EPYC).", "The learned potential PET-MAD, finite-difference Hessian to precondition DFT's steps, 3 runs (49 atoms): 38 to 40 s each on 4 vCPUs (AMD EPYC), summing to 1.9 min.", "r²SCAN+rVV10 single point, 6 runs (49 atoms, 72 k-points): 38 s to 2.9 min each on 16 vCPUs, summing to 8.4 min.", "Together these used 9.7 vCPU-hours."]}}